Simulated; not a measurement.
{"formula": "AgMnTe3", "space_group": "R-3", "property": "magnetic ground state among collinear orders", "method": {"name": "r²SCAN+rVV10", "program": "dft", "known_error": "On metals of V to Ni other than oxides and halides in our tests, it told rightly whether a magnet has a net moment or is an antiferromagnet in 82 of 96, made strong magnets' net moments 14% too large on average, and gave moments to 13 of 22 that have no magnetic order. Its competing phases and elements may have used any of our builds. Put on one zero, their energies agreed within 0.13 meV per atom in nine of ten, but about one magnetic run in fifty ended in another state."}, "notes": ["The moments are spins alone, and a site's is that within a sphere whose radius is about 0.4 of its atom's shortest bond.", "The values with spin–orbit coupling rest on a further run, with no atom moved and the spins started along c. All the others leave it out.", "The polarisation is averaged over about 0.1 eV.", "Moments that are too large can reverse the polarisation's sign, as they do in iron.", "In our tests, without rVV10, r²SCAN made most magnetic metals' net moments too large, a few by over half. A weak moment can be several times too large, and even a large one may not be real."], "caution": "Some of these results are doubtful; see the notes after them.", "structure": {"cell": {"a": 7.116, "c": 17.97}, "sites": [["Ag", "6c", 0, 0, 0.135], ["Mn", "6c", 0, 0, 0.336], ["Te", "18f", 0.0041, 0.3699, 0.9185]], "relaxed_in": "r²SCAN+rVV10", "starting_structure": "a calculated one from the Alexandria database"}, "values": {"magnetic_order": "ferromagnetic", "kind_of_order_is_decided_in_this_method": true, "net_moment_μB_per_formula_unit": 2.61, "magnetisation_T": 0.23, "site_moments_μB": {"Ag": -0.07, "Mn": 3.52, "Te": -0.19}, "spin_polarisation_at_fermi_level_percent": 9, "with_spin_orbit": {"sizes_of_spin_moments_μB": {"Mn": 3.53, "Te": 0.17}, "net_spin_moment_μB_per_formula_unit": 2.76}, "without_it_on_the_same_k_points": {"sizes_of_spin_moments_μB": {"Mn": 3.52, "Te": 0.18}, "net_spin_moment_μB_per_formula_unit": 2.71}, "list_of_orders": [{"order": "parallel spins", "energy_meV_per_magnetic_atom": 0}, {"order": "spins opposed in none of the Mn–Mn pairs at 4.11 Å and half at 5.90 Å", "energy_meV_per_magnetic_atom": 20}, {"order": "spins opposed in all of the Mn–Mn pairs at 4.11 Å and none at 5.90 Å", "energy_meV_per_magnetic_atom": 44}, {"order": "spins opposed in 1/3 of the Mn–Mn pairs at 4.11 Å and none at 5.90 Å", "energy_meV_per_magnetic_atom": 52}]}, "ground_state": {"method": "r²SCAN+rVV10", "program": "dft", "energy_above_hull_meV_per_atom": 91}, "notes_on_the_results": {"notes": ["By their coarse meshes of k-points, the list's energies can be several meV off.", "This is the lowest state found from 13 collinear starts. The list's distances and energies, per Mn, are from rougher runs with fewer k-points, on the structure relaxed from parallel spins. With the two compared states relaxed and with the full k-points, the best other state of short period (spins opposed in all of the pairs at 4.11 Å and none at 5.90 Å) lies 43 meV per Mn higher. An order that turns over less often, as with two layers up and two down, or unevenly, as with one spin in four, lies closer to parallel spins, at +17.4 meV per Mn with the full k-points, but isn't counted as the best other state. The list leaves out further states, from +61 up."]}}